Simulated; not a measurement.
{"formula": "Ba2ZnN2", "space_group": "I4/mmm", "property": "point defect", "of": {"defect": "Pm on Ba's site"}, "method": {"name": "HSE06 supercell at one k-point, with the atoms held where r²SCAN left them after a search in PBEsol, and corrected for its size, with the 4f electrons of Pm held in the core, as many as Pm³⁺ has", "program": "VASP 6.6.1, with our DFT code for the band gap and the permittivities, and pydefect 0.10.1 for the correction", "known_error": "This sort of defect wasn't checked systematically, but donors' levels deeper than 0.1 eV were 0.3 eV from measured ones on average, and anion vacancies' 0.5 eV; any level at which the 4f shell of Pm gains or loses an electron is missing, and so is any charge that needs one."}, "notes": ["Charges from +1 to −1 were calculated, in a supercell of 60 atoms whose images lie 11.8 Å apart. There, at one mean-value k-point, away from Γ, VASP relaxed ten defect structures with PBEsol, and then, with r²SCAN, the best at each charge that the defect held. A relaxation stops, often at its first step in the second functional, once it is predicted to gain under 4 meV more in the first or 8 meV in the second, and that gain is counted. One that runs out of steps may have up to 50 meV left. The size correction (after Kumagai and Oba) uses a static permittivity of 23 to 32 by axis.", "Only the nearest neighbours are listed, so longer bonds may be left out.", "A shallow level's depth isn't the hybrid's own, since the model takes its mass and permittivity from the study in r²SCAN."], "caution": "Some of these results are doubtful; see the notes after them.", "values": {"host_band_gap_eV": 1.28, "stable_charges": [1, 0], "further_charges_may_be_stable": true, "transition_levels": [{"charges": "+1/0", "above_valence_band_eV": 1.26, "below_conduction_band_eV": 0.01, "kind": "shallow donor"}]}, "structure": {"cell": {"a": 4.175, "c": 12.904}, "sites": [["Ba", "4e", 0, 0, 0.3444], ["Zn", "2a", 0, 0, 0], ["N", "4e", 0, 0, 0.1409]], "relaxed_in": "r²SCAN", "starting_structure": "a measured one from the Crystallography Open Database"}, "ground_state": {"method": "r²SCAN", "program": "our DFT code", "energy_above_hull_meV_per_atom": 0, "magnetic_order": "none"}, "notes_on_the_results": {"notes": ["VASP then ran HSE06 on two of the defect's structures and on the perfect cell, with the atoms held. Those are the states that were stable in r²SCAN or might become so, and the hybrid hasn't tested any other charge. The valence-band top is the perfect cell's highest level, moved by r²SCAN's step from its k-point to the true top, and the gap of 1.3 eV is HSE06's by our DFT code.", "As the Fermi level rises through the gap, the defect's charge goes from +1 to 0. (+1/0) is shallow: no deeper state of its electron was found, and a hydrogen-like model with a calculated band mass of 0.68 free-electron masses binds it by roughly 0.012 eV. No negative state was found to be stable in the gap.", "Counting from the valence-band top, the study from r²SCAN's energies, in the same gap, has (+1/0) shallow, about 0.012 eV from the conduction-band bottom by a hydrogen-like model.", "At a charge of +1, it has 5 N at 2.28 to 2.66 Å, where Ba had 5 N at 2.63 to 2.96 Å.", "In HSE06 some of the charge is in a band at a charge of 0, so that state is left out.", "The 4f electrons of Pm are held in the core, so any band edge, level or trapping that they would bring is left out. At a charge of −1 the extra electrons spread widely from each of the search's usual starting structures that settled in PBEsol, whose conduction band lies too low. So four distorted starting structures were relaxed again at a k-point where that band lies 0.45 eV higher. None gave a settled structure with those electrons localised in the gap. A DX centre isn't ruled out.", "These further numbers aren't settled. A state at a charge of 0 isn't counted, since some of the charge is in a band. If it is counted, then by HSE06's own states, at +1 and 0, (+1/0) lies 0.20 eV inside the conduction band. The energy of so spread an electron depends on the cell. At its one k-point, the perfect crystal's lowest empty level lies 0.29 eV above the conduction-band bottom, and the electron gains up to 0.10 eV by exchange with itself.", "The remaining notes are on the crystal's structure and ground state.", "At its size, the gap in r²SCAN is typically 20 to 40% too narrow, by our tests, and can be under half the real one."]}, "run_times": {"this_property": ["Our DFT code, r²SCAN single point (5 atoms, 100 k-points): 3 s on 4 vCPUs (Intel Xeon 6975P-C).", "Our DFT code, HSE06 single point with band energies (5 atoms, 147 k-points, bands at 1 k-point): 31 s on 16 vCPUs (AMD EPYC).", "Our DFT code, r²SCAN single point with band energies (5 atoms, 147 k-points, bands at 4 k-points): 6 s on 4 vCPUs (AMD EPYC).", "Our DFT code, r²SCAN DFPT Γ-point phonons, permittivity and Born charges with their ground state (5 atoms, 400 k-points, further k-points of its own for the field's response): 21 s on 16 vCPUs (AMD EPYC).", "pydefect, finite-size charge corrections, 10 runs: 3 to 4 s each on 4 vCPUs (AMD EPYC), summing to 31 s.", "Its runs, timed or not, include those on the perfect crystal, and the semilocal search for the defect's structures."]}}